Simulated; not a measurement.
{"material": "amorphous Al₂Si₂O₇ on InP", "family": "amorphous insulators on silicon, germanium and other cubic channels", "design": {"channel": "InP", "host": "Si", "guest": "Al", "share": 0.5, "nitrogen": 0}, "what": "one periodic stack of amorphous Al₂Si₂O₇ and InP(001), with two interfaces", "formula": "Al30In48O117P40Si30", "method": "A stack is periodic, with two abrupt interfaces on InP(001), and has no native oxide, interlayer, hydrogen or fixed charge. Both of the channel's faces end in In. The insulator has just enough extra anions to take the electrons of the faces' cut bonds. The insulator was melted and quenched between the faces by the learned potential PET-MAD, with every mass set to 25 u, under restraints that keep the channel whole, its back bonds free of anions, the anions apart and the film unpolarised. Then r²SCAN relaxed it for up to about eight steps at one k-point, with the channel's inner planes held, and lined up the two sides by the potentials at their atoms. The insulator's edges are medians over 6 cells of the glass alone, which PET-MAD quenched and r²SCAN relaxed. They are from PBE0 with 1/ε∞ of exact exchange, in one snapshot of PET-MAD's zero-point and 300 K vibrations. The channel's edges are HSE06's at r²SCAN's lattice, with the valence edge raised as spin–orbit coupling raises r²SCAN's. The code is our DFT code, but for the channel's lattice and spin–orbit shift and the glass's ε∞, which are VASP's.", "check_against_measurements": {"summary": "This method failed its check, against internal photoemission from one group on 12 channels and photoemission from seven groups on silicon. Between channels, a change in the insulator's conduction edge over the channel's valence edge was 0.68 eV off (root mean square), where 0.5 was allowed and predicting no change gives 0.70. A change of insulator was 0.69 eV off for electrons, against 0.64, and 0.87 for holes, against 0.92. Without silica, both were about twice as far off as predicting no change. Against internal photoemission, the conduction edges of insulators other than silica lay 0.5 eV too low on silicon, on average, and 0.5 eV too high on germanium. Barriers for holes were 0.7 eV too high on average, and Al₂O₃'s and HfO₂'s on silicon 0.9 to 2.3 eV too high. Nine of the alloy channels weren't compared, SiGe among them. The channel's gap, which the barrier for electrons subtracts, is unchecked, as are the density, the permittivity and the bonds.", "properties": {}}, "caveats": ["The potential feels no long-range field, and it sets where the ions near the interface end up, and so the interface's dipole. Melting eight pairs again in r²SCAN moved their mean barriers by up to 0.7 eV, and the standard errors leave that out.", "A stack has a gap if r²SCAN gives it over 0.3 eV at its one k-point. The others are averaged in, and the mean is unsound if they are the majority.", "By our own rule, a cell is partly crystallised if its cations' strongest Bragg peak is over half a perfect crystal's. Glassy ones have 0.15 to 0.4 of it, and some lie between.", "The hybrid's gaps of these glasses can miss those of real films by about 2 eV either way. Silica's is 9.9 eV against a measured 8.9 (Afanas'ev and Stesmans, 2000)."], "against_photoemission": "This very pair wasn't compared. In the check's Al₂O₃ on InP, the insulator's conduction edge over the channel's valence edge is within 0.1 eV of one group's measured value, and the barrier for holes is 1.08 eV above what follows from that group's gap of the insulator. This design may miss by another amount.", "this_stack": {"electron_barrier_ev": 4.423, "hole_barrier_ev": 2.803, "r2scan_gap_at_one_k_point_ev": 1.211}, "mean_of_all_stacks": {"electron_barrier_ev": 4.414, "hole_barrier_ev": 2.811, "percent_with_a_gap": 100.0}, "partly_crystallised": false, "strongest_bragg_peak_of_the_cations": 0.15, "mean_atom_of_the_channel_faces": {"bonds_to_insulator_anions": 2.375, "bonds_to_insulator_cations": 0.375, "bonds_along_the_face": 0.0, "share_with_under_four_bonds": 0.062}, "largest_force_left_ev_angstrom": 0.112, "quench_ps": 14.1, "structure_from_learned_potential": {"lattice_angstrom": [[11.81, 0.0, 0.0], [0.0, 11.81, 0.0], [0.0, 0.0, 33.718]], "sites_fractional": [["In", 0.0385, 0.0109, 0.4346], ["In", 0.2558, 0.2529, 0.4312], ["In", 0.0167, 0.5413, 0.4353], ["In", 0.2799, 0.7708, 0.4443], ["In", 0.4997, 0.9928, 0.4331], ["In", 0.7427, 0.2335, 0.4186], ["In", 0.4886, 0.491, 0.4253], ["In", 0.6927, 0.6951, 0.4586], ["P", 0.1231, 0.3861, 0.3952], ["P", 0.3816, 0.1242, 0.3908], ["P", 0.1463, 0.8724, 0.3931], ["P", 0.3705, 0.635, 0.3914], ["P", 0.6355, 0.3859, 0.3869], ["P", 0.8925, 0.1148, 0.3911], ["P", 0.63, 0.8526, 0.4009], ["P", 0.8706, 0.6479, 0.3969], ["In", 0.0061, 0.2571, 0.3495], ["In", 0.2543, 0.0021, 0.3484], ["In", 0.0047, 0.7545, 0.3512], ["In", 0.2484, 0.5032, 0.3494], ["In", 0.5023, 0.2515, 0.348], ["In", 0.7466, 0.9877, 0.3521], ["In", 0.5035, 0.7528, 0.3497], ["In", 0.7689, 0.5176, 0.349], ["P", 0.125, 0.125, 0.3065], ["P", 0.375, 0.375, 0.3065], ["P", 0.125, 0.625, 0.3065], ["P", 0.375, 0.875, 0.3065], ["P", 0.625, 0.125, 0.3065], ["P", 0.875, 0.375, 0.3065], ["P", 0.625, 0.625, 0.3065], ["P", 0.875, 0.875, 0.3065], ["In", 0.0, 0.0, 0.2627], ["In", 0.25, 0.25, 0.2627], ["In", 0.0, 0.5, 0.2627], ["In", 0.25, 0.75, 0.2627], ["In", 0.5, 0.0, 0.2627], ["In", 0.75, 0.25, 0.2627], ["In", 0.5, 0.5, 0.2627], ["In", 0.75, 0.75, 0.2627], ["P", 0.125, 0.375, 0.2189], ["P", 0.375, 0.125, 0.2189], ["P", 0.125, 0.875, 0.2189], ["P", 0.375, 0.625, 0.2189], ["P", 0.625, 0.375, 0.2189], ["P", 0.875, 0.125, 0.2189], ["P", 0.625, 0.875, 0.2189], ["P", 0.875, 0.625, 0.2189], ["In", 0.0, 0.25, 0.1751], ["In", 0.25, 0.0, 0.1751], ["In", 0.0, 0.75, 0.1751], ["In", 0.25, 0.5, 0.1751], ["In", 0.5, 0.25, 0.1751], ["In", 0.75, 0.0, 0.1751], ["In", 0.5, 0.75, 0.1751], ["In", 0.75, 0.5, 0.1751], ["P", 0.125, 0.125, 0.1313], ["P", 0.375, 0.375, 0.1313], ["P", 0.125, 0.625, 0.1313], ["P", 0.375, 0.875, 0.1313], ["P", 0.625, 0.125, 0.1313], ["P", 0.875, 0.375, 0.1313], ["P", 0.625, 0.625, 0.1313], ["P", 0.875, 0.875, 0.1313], ["In", 0.9969, 0.0025, 0.0871], ["In", 0.2445, 0.2565, 0.0872], ["In", 0.9928, 0.5074, 0.0858], ["In", 0.246, 0.7568, 0.0886], ["In", 0.4906, 0.0094, 0.0885], ["In", 0.746, 0.2555, 0.0884], ["In", 0.4968, 0.5007, 0.0869], ["In", 0.7567, 0.7458, 0.0868], ["P", 0.1071, 0.3698, 0.0402], ["P", 0.3752, 0.1401, 0.0439], ["P", 0.1404, 0.8997, 0.0438], ["P", 0.3584, 0.6215, 0.0465], ["P", 0.6288, 0.3823, 0.0435], ["P", 0.875, 0.135, 0.0446], ["P", 0.6268, 0.8837, 0.0501], ["P", 0.8939, 0.6489, 0.0387], ["In", 0.9675, 0.2646, 0.9923], ["In", 0.2241, 0.058, 0.9979], ["In", 0.0568, 0.7897, 0.9878], ["In", 0.2149, 0.5161, 0.0025], ["In", 0.511, 0.2539, 0.9995], ["In", 0.7304, 0.0216, 0.0076], ["In", 0.4891, 0.762, 0.0141], ["In", 0.7662, 0.5109, 0.0044], ["Al", 0.6756, 0.1306, 0.9302], ["O", 0.1079, 0.045, 0.5306], ["O", 0.6153, 0.3402, 0.7675], ["Si", 0.4142, 0.8448, 0.7307], ["O", 0.2146, 0.7918, 0.9405], ["O", 0.9776, 0.1604, 0.9399], ["O", 0.4223, 0.4357, 0.5221], ["O", 0.2365, 0.4256, 0.7404], ["O", 0.2444, 0.5235, 0.8142], ["O", 0.1043, 0.6279, 0.9701], ["O", 0.8893, 0.3933, 0.6177], ["O", 0.0615, 0.4612, 0.566], ["Si", 0.4337, 0.722, 0.8882], ["O", 0.6312, 0.1311, 0.4474], ["O", 0.4918, 0.7244, 0.8458], ["O", 0.2509, 0.6347, 0.7391], ["O", 0.4011, 0.5, 0.6093], ["O", 0.4804, 0.4207, 0.895], ["Si", 0.5134, 0.4201, 0.7832], ["O", 0.8649, 0.1845, 0.5792], ["Al", 0.1896, 0.218, 0.6405], ["Al", 0.7837, 0.7645, 0.8303], ["O", 0.1845, 0.1915, 0.9572], ["O", 0.3343, 0.6489, 0.4967], ["O", 0.7991, 0.5699, 0.4772], ["O", 0.1916, 0.7385, 0.6553], ["Al", 0.5258, 0.0058, 0.7902], ["O", 0.6696, 0.0705, 0.7994], ["O", 0.6775, 0.2761, 0.9215], ["Si", 0.0848, 0.6588, 0.6483], ["Al", 0.9469, 0.5784, 0.7948], ["Si", 0.7699, 0.8611, 0.6814], ["O", 0.7235, 0.1546, 0.5181], ["O", 0.8475, 0.3747, 0.9706], ["Al", 0.0403, 0.4274, 0.615], ["Al", 0.2088, 0.6274, 0.8466], ["O", 0.1439, 0.3288, 0.8059], ["O", 0.1467, 0.6709, 0.5399], ["Si", 0.3242, 0.8797, 0.9421], ["Al", 0.8052, 0.5186, 0.8538], ["O", 0.2759, 0.342, 0.6561], ["Al", 0.9808, 0.0521, 0.852], ["Si", 0.7951, 0.0928, 0.5552], ["O", 0.925, 0.7231, 0.8189], ["Si", 0.7382, 0.0364, 0.8404], ["Si", 0.5815, 0.7712, 0.5473], ["Al", 0.2361, 0.2969, 0.7084], ["O", 0.7713, 0.5769, 0.603], ["O", 0.0652, 0.2771, 0.6185], ["O", 0.9579, 0.4991, 0.8413], ["O", 0.6882, 0.5116, 0.9453], ["O", 0.6533, 0.0629, 0.8813], ["O", 0.3092, 0.8475, 0.7618], ["Si", 0.0814, 0.4106, 0.5234], ["Si", 0.0059, 0.9555, 0.525], ["O", 0.3885, 0.2846, 0.9567], ["O", 0.5233, 0.6405, 0.5552], ["Al", 0.0346, 0.8213, 0.8075], ["O", 0.3953, 0.3592, 0.45], ["O", 0.8804, 0.8679, 0.7114], ["Si", 0.3781, 0.2157, 0.7775], ["O", 0.999, 0.6898, 0.6846], ["O", 0.8585, 0.1795, 0.6637], ["O", 0.6393, 0.1647, 0.6454], ["O", 0.1446, 0.6504, 0.4609], ["O", 0.4775, 0.007, 0.8383], ["O", 0.5263, 0.2518, 0.502], ["O", 0.3636, 0.043, 0.5481], ["O", 0.7277, 0.6492, 0.8585], ["O", 0.4948, 0.1409, 0.7704], ["O", 0.5115, 0.6535, 0.9198], ["Al", 0.6206, 0.0246, 0.6221], ["Si", 0.9308, 0.0252, 0.9384], ["O", 0.0797, 0.2791, 0.5179], ["O", 0.9601, 0.9757, 0.8961], ["O", 0.023, 0.8486, 0.5542], ["Al", 0.2022, 0.6389, 0.9282], ["O", 0.4811, 0.4893, 0.9729], ["O", 0.5526, 0.2273, 0.8486], ["O", 0.6875, 0.7135, 0.7905], ["O", 0.5332, 0.0257, 0.4984], ["O", 0.362, 0.5236, 0.6831], ["O", 0.615, 0.6634, 0.989], ["O", 0.9804, 0.4708, 0.4938], ["Al", 0.917, 0.2409, 0.6221], ["O", 0.4076, 0.8468, 0.9056], ["O", 0.7924, 0.0437, 0.9468], ["Si", 0.0278, 0.7144, 0.56], ["O", 0.4684, 0.8474, 0.5409], ["Al", 0.6354, 0.1958, 0.765], ["O", 0.4486, 0.5044, 0.7522], ["O", 0.5144, 0.9126, 0.7528], ["Si", 0.7799, 0.4467, 0.5922], ["Al", 0.7126, 0.6992, 0.6202], ["O", 0.4772, 0.211, 0.5874], ["O", 0.3065, 0.6613, 0.8846], ["O", 0.883, 0.5086, 0.9058], ["O", 0.2835, 0.0122, 0.9401], ["O", 0.0595, 0.5218, 0.7707], ["O", 0.0769, 0.1609, 0.8623], ["Al", 0.4602, 0.5743, 0.5136], ["O", 0.1077, 0.5888, 0.8869], ["Si", 0.5174, 0.1061, 0.867], ["O", 0.924, 0.6531, 0.5361], ["O", 0.5498, 0.5872, 0.4713], ["O", 0.847, 0.1129, 0.8438], ["O", 0.0986, 0.5228, 0.6474], ["Al", 0.1638, 0.1629, 0.5082], ["O", 0.3864, 0.8702, 0.9843], ["O", 0.7242, 0.4092, 0.8711], ["O", 0.4576, 0.7166, 0.7185], ["Al", 0.1978, 0.223, 0.8377], ["Si", 0.6064, 0.1448, 0.4954], ["Si", 0.8709, 0.5409, 0.516], ["Si", 0.7481, 0.6183, 0.7609], ["Al", 0.5978, 0.6393, 0.8287], ["O", 0.5882, 0.6441, 0.646], ["O", 0.8818, 0.0084, 0.5333], ["O", 0.2761, 0.1303, 0.6125], ["Al", 0.323, 0.7976, 0.6537], ["O", 0.6082, 0.1186, 0.977], ["Al", 0.5698, 0.2828, 0.6199], ["Si", 0.3334, 0.5336, 0.7292], ["O", 0.3421, 0.2312, 0.7327], ["O", 0.7079, 0.1555, 0.723], ["O", 0.0211, 0.9584, 0.8161], ["O", 0.8152, 0.4484, 0.5447], ["O", 0.7247, 0.9909, 0.6661], ["O", 0.0576, 0.7907, 0.7536], ["Al", 0.1041, 0.2259, 0.911], ["O", 0.9733, 0.941, 0.9731], ["O", 0.3653, 0.9163, 0.4747], ["Al", 0.3243, 0.1714, 0.9271], ["Si", 0.3972, 0.1001, 0.5932], ["O", 0.6672, 0.8016, 0.703], ["Al", 0.5916, 0.3405, 0.8789], ["O", 0.2998, 0.2355, 0.4999], ["O", 0.0235, 0.6882, 0.6062], ["O", 0.4572, 0.1205, 0.9087], ["O", 0.1465, 0.1342, 0.456], ["O", 0.802, 0.5295, 0.7944], ["O", 0.2944, 0.153, 0.8077], ["Si", 0.7396, 0.1334, 0.6784], ["Si", 0.9559, 0.7573, 0.7219], ["O", 0.0568, 0.3691, 0.904], ["Si", 0.3866, 0.4271, 0.6494], ["O", 0.8056, 0.7902, 0.6434], ["O", 0.0021, 0.9082, 0.4796], ["Si", 0.0089, 0.485, 0.8872], ["O", 0.4978, 0.3536, 0.6567], ["O", 0.6556, 0.782, 0.5079], ["Si", 0.2035, 0.6083, 0.5031], ["Al", 0.3968, 0.423, 0.9362], ["O", 0.1599, 0.7395, 0.8165], ["Al", 0.2065, 0.749, 0.7647], ["O", 0.7004, 0.0276, 0.58], ["O", 0.67, 0.5806, 0.7259], ["O", 0.5655, 0.5033, 0.8166], ["O", 0.6744, 0.3656, 0.5984], ["Si", 0.5701, 0.5781, 0.9547], ["Al", 0.5868, 0.6783, 0.6981], ["Al", 0.774, 0.4019, 0.9241], ["O", 0.3967, 0.7482, 0.6151], ["O", 0.6473, 0.7931, 0.5873], ["O", 0.4116, 0.337, 0.7977], ["O", 0.3679, 0.8927, 0.6884], ["O", 0.2734, 0.51, 0.9434], ["Al", 0.4735, 0.6285, 0.6096], ["O", 0.142, 0.2037, 0.6886], ["O", 0.7556, 0.9017, 0.8401], ["Si", 0.4236, 0.9559, 0.5183], ["O", 0.877, 0.6646, 0.7475], ["Si", 0.4083, 0.3215, 0.4979], ["Si", 0.1672, 0.4472, 0.7849], ["O", 0.4766, 0.0077, 0.6158], ["O", 0.1935, 0.4713, 0.5037], ["O", 0.2504, 0.2407, 0.888]]}, "structure_after_r2scan": {"lattice_angstrom": [[11.81, 0.0, 0.0], [0.0, 11.81, 0.0], [0.0, 0.0, 33.718]], "sites_fractional": [["In", 0.0379, 0.0008, 0.4361], ["In", 0.247, 0.2517, 0.4338], ["In", 0.007, 0.543, 0.4351], ["In", 0.2686, 0.7641, 0.442], ["In", 0.4889, 0.9897, 0.4305], ["In", 0.7408, 0.23, 0.4233], ["In", 0.4867, 0.4859, 0.4288], ["In", 0.6783, 0.7026, 0.4645], ["P", 0.1164, 0.3847, 0.3966], ["P", 0.3741, 0.1275, 0.3908], ["P", 0.1421, 0.8691, 0.3912], ["P", 0.3698, 0.6287, 0.3927], ["P", 0.6355, 0.3835, 0.3897], ["P", 0.8896, 0.1112, 0.3944], ["P", 0.6267, 0.8483, 0.4033], ["P", 0.864, 0.652, 0.3967], ["In", 0.0021, 0.2532, 0.3505], ["In", 0.2523, 0.0015, 0.3481], ["In", 0.001, 0.7501, 0.3506], ["In", 0.2452, 0.4995, 0.3502], ["In", 0.5026, 0.2516, 0.349], ["In", 0.7464, 0.9874, 0.3532], ["In", 0.5013, 0.7488, 0.3505], ["In", 0.7671, 0.5159, 0.3497], ["P", 0.125, 0.125, 0.3065], ["P", 0.375, 0.375, 0.3065], ["P", 0.125, 0.625, 0.3065], ["P", 0.375, 0.875, 0.3065], ["P", 0.625, 0.125, 0.3065], ["P", 0.875, 0.375, 0.3065], ["P", 0.625, 0.625, 0.3065], ["P", 0.875, 0.875, 0.3065], ["In", 0.0, 0.0, 0.2627], ["In", 0.25, 0.25, 0.2627], ["In", 0.0, 0.5, 0.2627], ["In", 0.25, 0.75, 0.2627], ["In", 0.5, 0.0, 0.2627], ["In", 0.75, 0.25, 0.2627], ["In", 0.5, 0.5, 0.2627], ["In", 0.75, 0.75, 0.2627], ["P", 0.125, 0.375, 0.2189], ["P", 0.375, 0.125, 0.2189], ["P", 0.125, 0.875, 0.2189], ["P", 0.375, 0.625, 0.2189], ["P", 0.625, 0.375, 0.2189], ["P", 0.875, 0.125, 0.2189], ["P", 0.625, 0.875, 0.2189], ["P", 0.875, 0.625, 0.2189], ["In", 0.0, 0.25, 0.1751], ["In", 0.25, 0.0, 0.1751], ["In", 0.0, 0.75, 0.1751], ["In", 0.25, 0.5, 0.1751], ["In", 0.5, 0.25, 0.1751], ["In", 0.75, 0.0, 0.1751], ["In", 0.5, 0.75, 0.1751], ["In", 0.75, 0.5, 0.1751], ["P", 0.125, 0.125, 0.1313], ["P", 0.375, 0.375, 0.1313], ["P", 0.125, 0.625, 0.1313], ["P", 0.375, 0.875, 0.1313], ["P", 0.625, 0.125, 0.1313], ["P", 0.875, 0.375, 0.1313], ["P", 0.625, 0.625, 0.1313], ["P", 0.875, 0.875, 0.1313], ["In", 0.9994, 0.9989, 0.0869], ["In", 0.2421, 0.2573, 0.0872], ["In", 0.9954, 0.5043, 0.086], ["In", 0.2457, 0.7566, 0.0878], ["In", 0.4908, 0.0078, 0.0878], ["In", 0.7511, 0.2497, 0.0884], ["In", 0.4985, 0.4985, 0.0873], ["In", 0.7556, 0.7448, 0.087], ["P", 0.0983, 0.3609, 0.0416], ["P", 0.3708, 0.1383, 0.0441], ["P", 0.1334, 0.8898, 0.0413], ["P", 0.3545, 0.6141, 0.0471], ["P", 0.6282, 0.3737, 0.0456], ["P", 0.8739, 0.1251, 0.0442], ["P", 0.6206, 0.8736, 0.0494], ["P", 0.8856, 0.6385, 0.0383], ["In", 0.9724, 0.238, 0.9888], ["In", 0.2219, 0.0509, 0.9989], ["In", 0.0242, 0.769, 0.9924], ["In", 0.2073, 0.5071, 0.0053], ["In", 0.5063, 0.254, 0.9991], ["In", 0.7267, 0.0124, 0.0083], ["In", 0.4872, 0.748, 0.013], ["In", 0.7649, 0.4906, 0.0037], ["Al", 0.6402, 0.1069, 0.9316], ["O", 0.0932, 0.0442, 0.5333], ["O", 0.5988, 0.3037, 0.7658], ["Si", 0.3892, 0.8261, 0.7299], ["O", 0.2085, 0.7743, 0.94], ["O", 0.9516, 0.126, 0.9358], ["O", 0.4172, 0.4299, 0.5253], ["O", 0.2242, 0.3793, 0.743], ["O", 0.2219, 0.4721, 0.8188], ["O", 0.0953, 0.6155, 0.9724], ["O", 0.8721, 0.3736, 0.6138], ["O", 0.0513, 0.4477, 0.5655], ["Si", 0.4193, 0.6894, 0.8902], ["O", 0.6149, 0.1287, 0.4457], ["O", 0.4838, 0.6803, 0.849], ["O", 0.2406, 0.5889, 0.7442], ["O", 0.3813, 0.4732, 0.6128], ["O", 0.4613, 0.3949, 0.8952], ["Si", 0.4983, 0.3779, 0.7852], ["O", 0.8545, 0.1592, 0.5754], ["Al", 0.1719, 0.1915, 0.6379], ["Al", 0.7675, 0.7273, 0.8291], ["O", 0.1366, 0.1772, 0.9657], ["O", 0.3267, 0.6416, 0.4982], ["O", 0.796, 0.584, 0.479], ["O", 0.1881, 0.6971, 0.6686], ["Al", 0.5191, 0.9712, 0.7894], ["O", 0.6612, 0.0399, 0.7945], ["O", 0.6518, 0.2535, 0.9231], ["Si", 0.0801, 0.6327, 0.6514], ["Al", 0.9312, 0.5358, 0.7936], ["Si", 0.7533, 0.8299, 0.6807], ["O", 0.7129, 0.1424, 0.5147], ["O", 0.8375, 0.3455, 0.9717], ["Al", 0.024, 0.4061, 0.6132], ["Al", 0.1947, 0.5867, 0.8475], ["O", 0.1305, 0.2771, 0.807], ["O", 0.137, 0.6677, 0.5394], ["Si", 0.3177, 0.8592, 0.9415], ["Al", 0.7979, 0.4866, 0.8565], ["O", 0.265, 0.3069, 0.6577], ["Al", 0.9734, 0.0083, 0.8521], ["Si", 0.7852, 0.0717, 0.5493], ["O", 0.9081, 0.6813, 0.8182], ["Si", 0.7392, 0.0042, 0.8337], ["Si", 0.5633, 0.7651, 0.5532], ["Al", 0.2185, 0.2537, 0.7079], ["O", 0.7399, 0.5551, 0.6001], ["O", 0.0486, 0.2565, 0.6165], ["O", 0.9462, 0.465, 0.8422], ["O", 0.6757, 0.4844, 0.9457], ["O", 0.6638, 0.043, 0.8745], ["O", 0.2845, 0.8142, 0.7604], ["Si", 0.0704, 0.4055, 0.5218], ["Si", 0.0022, 0.9452, 0.525], ["O", 0.3747, 0.2493, 0.9546], ["O", 0.5085, 0.6328, 0.56], ["Al", 0.0215, 0.7755, 0.8081], ["O", 0.3864, 0.3575, 0.4529], ["O", 0.8602, 0.8338, 0.7124], ["Si", 0.3609, 0.1703, 0.7778], ["O", 0.9811, 0.6584, 0.6841], ["O", 0.8394, 0.1549, 0.6592], ["O", 0.6255, 0.1245, 0.6367], ["O", 0.1386, 0.6455, 0.4607], ["O", 0.4775, 0.9773, 0.8383], ["O", 0.5152, 0.2434, 0.5026], ["O", 0.3425, 0.0274, 0.5435], ["O", 0.7159, 0.6134, 0.8595], ["O", 0.4811, 0.1028, 0.7685], ["O", 0.4868, 0.6226, 0.9255], ["Al", 0.6091, 0.9738, 0.6131], ["Si", 0.8983, 0.9957, 0.9365], ["O", 0.0653, 0.2752, 0.513], ["O", 0.9246, 0.9387, 0.895], ["O", 0.0102, 0.8437, 0.5573], ["Al", 0.1886, 0.6202, 0.9294], ["O", 0.471, 0.4452, 0.9743], ["O", 0.5387, 0.2049, 0.8479], ["O", 0.6674, 0.6711, 0.7916], ["O", 0.5211, 0.0157, 0.497], ["O", 0.3608, 0.4755, 0.6886], ["O", 0.6004, 0.6272, 0.9922], ["O", 0.9715, 0.4741, 0.4939], ["Al", 0.8998, 0.2194, 0.6183], ["O", 0.4004, 0.8189, 0.9051], ["O", 0.7607, 0.0187, 0.9458], ["Si", 0.0233, 0.7092, 0.563], ["O", 0.4539, 0.8351, 0.5384], ["Al", 0.6196, 0.1603, 0.7589], ["O", 0.4336, 0.4755, 0.7593], ["O", 0.4951, 0.87, 0.7555], ["Si", 0.7611, 0.4263, 0.5883], ["Al", 0.6875, 0.6758, 0.6207], ["O", 0.4587, 0.1898, 0.5825], ["O", 0.2907, 0.6338, 0.8848], ["O", 0.8741, 0.4745, 0.9075], ["O", 0.285, 0.9986, 0.9397], ["O", 0.0418, 0.4693, 0.7713], ["O", 0.0701, 0.1143, 0.8653], ["Al", 0.4504, 0.5693, 0.5162], ["O", 0.0947, 0.5565, 0.8891], ["Si", 0.53, 0.0777, 0.8634], ["O", 0.9153, 0.643, 0.5433], ["O", 0.5436, 0.5846, 0.4752], ["O", 0.853, 0.0727, 0.8325], ["O", 0.0834, 0.4968, 0.6469], ["Al", 0.1535, 0.1577, 0.5092], ["O", 0.3828, 0.8548, 0.9832], ["O", 0.7154, 0.3772, 0.8725], ["O", 0.4241, 0.7004, 0.7083], ["Al", 0.1877, 0.1751, 0.8395], ["Si", 0.5922, 0.1359, 0.4939], ["Si", 0.8622, 0.5408, 0.5174], ["Si", 0.7294, 0.5811, 0.7602], ["Al", 0.5854, 0.5922, 0.8307], ["O", 0.5665, 0.6177, 0.646], ["O", 0.873, 0.9937, 0.5245], ["O", 0.261, 0.1088, 0.6093], ["Al", 0.3193, 0.7601, 0.6626], ["O", 0.5951, 0.1082, 0.9823], ["Al", 0.5585, 0.2492, 0.6149], ["Si", 0.3192, 0.4866, 0.7333], ["O", 0.3115, 0.177, 0.7345], ["O", 0.6834, 0.121, 0.7155], ["O", 0.0267, 0.9096, 0.8209], ["O", 0.8023, 0.4392, 0.5416], ["O", 0.7148, 0.956, 0.6611], ["O", 0.0383, 0.7495, 0.754], ["Al", 0.0898, 0.1868, 0.9126], ["O", 0.935, 0.9134, 0.9733], ["O", 0.3569, 0.904, 0.4714], ["Al", 0.3445, 0.1344, 0.9222], ["Si", 0.3808, 0.0779, 0.589], ["O", 0.6455, 0.777, 0.7018], ["Al", 0.5758, 0.3223, 0.8769], ["O", 0.2881, 0.2346, 0.5033], ["O", 0.0368, 0.684, 0.6092], ["O", 0.4858, 0.0848, 0.9098], ["O", 0.1467, 0.1233, 0.4574], ["O", 0.7853, 0.4916, 0.7935], ["O", 0.2884, 0.1062, 0.8111], ["Si", 0.7213, 0.0994, 0.671], ["Si", 0.9362, 0.7225, 0.7216], ["O", 0.0489, 0.3327, 0.9036], ["Si", 0.3769, 0.3903, 0.6507], ["O", 0.7907, 0.7518, 0.6445], ["O", 0.0216, 0.8908, 0.4812], ["Si", 0.9993, 0.4502, 0.8882], ["O", 0.4891, 0.3159, 0.6537], ["O", 0.6571, 0.7671, 0.5194], ["Si", 0.1953, 0.6038, 0.5031], ["Al", 0.3771, 0.3935, 0.9363], ["O", 0.1453, 0.6922, 0.8152], ["Al", 0.1885, 0.7092, 0.763], ["O", 0.6923, 0.9988, 0.5722], ["O", 0.6437, 0.5548, 0.7258], ["O", 0.5525, 0.4512, 0.822], ["O", 0.6608, 0.3375, 0.5937], ["Si", 0.5555, 0.5438, 0.9574], ["Al", 0.5636, 0.6547, 0.6973], ["Al", 0.7588, 0.3688, 0.9259], ["O", 0.3718, 0.7221, 0.6183], ["O", 0.6153, 0.7967, 0.5965], ["O", 0.3943, 0.2939, 0.7962], ["O", 0.3464, 0.8844, 0.6894], ["O", 0.2627, 0.4904, 0.9459], ["Al", 0.4486, 0.6035, 0.6114], ["O", 0.1216, 0.1702, 0.6853], ["O", 0.7444, 0.8677, 0.8342], ["Si", 0.4103, 0.9434, 0.515], ["O", 0.8574, 0.6272, 0.7462], ["Si", 0.3989, 0.3167, 0.5006], ["Si", 0.1501, 0.398, 0.7871], ["O", 0.4627, 0.982, 0.6082], ["O", 0.1842, 0.4669, 0.504], ["O", 0.2432, 0.1938, 0.8904]]}, "definitions": "The barrier for holes is the channel's valence edge less the insulator's, and that for electrons is the insulator's conduction edge less the channel's. By our own rule, the glass's valence edge passes over one filled level for every 20 anions, which in oxides usually puts it 0.2 to 0.7 eV under the highest, and with nitrogen can put it further. Its conduction edge passes over up to as many empty levels that are spread over fewer than ten atoms.", "run_times": ["r²SCAN and HSE06 on the channel's crystal in our DFT code (8 atoms): 28 s on 16 vCPUs (AMD EPYC).", "melt, quench and vibrations of the glass with PET-MAD, 6 runs (121 atoms): 1,973 to 2,787 s each on 4 vCPUs (AMD EPYC).", "r²SCAN relaxation of the glass in our DFT code, 6 runs (121 atoms): 88 to 274 s each on 16 vCPUs (AMD EPYC).", "levels of the glass in our DFT code, once with HSE06 and twice with dielectric-dependent PBE0, 6 runs (121 atoms): 221 to 248 s each on 16 vCPUs (AMD EPYC).", "melt and quench of the insulator on the channel with PET-MAD, 10 runs (265 atoms): 907 to 1,501 s each on 16 vCPUs (AMD EPYC, Intel Xeon).", "r²SCAN relaxation of the stack in our DFT code, 10 runs (265 atoms): 253 to 641 s each on 16 vCPUs (Intel Xeon)."]}